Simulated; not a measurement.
{"formula": "Ag2ZnSnTe4", "space_group": "I-4", "property": "surface energy and band edges", "of": {"face": "(0 0 1)", "terminations": ["2 Te, with AgZn at 1.48 Å beneath it as cut", "AgSn, with 2 Te at 1.62 Å beneath it as cut"]}, "method": {"name": "r²SCAN+rVV10 on a slab", "program": "dft"}, "notes": ["The cut breaks 4.9 Ag–Te (2.78 Å) and 4.9 Sn–Te (2.78 Å) bonds per nm², for the two new faces together.", "The slab's two sides differ, so its energy and stress are their means, and any pair of numbers is in the order of the terminations.", "The slab is bare and stoichiometric. A learned potential (PET-OMat) chose its cut.", "The values leave out spin–orbit coupling.", "The remaining notes are on the crystal's structure and ground state.", "The ground state's two gaps alone don't show whether spin–orbit coupling has inverted the bands.", "r²SCAN+rVV10 puts Cu's and Ag's filled d levels too high, so such a compound's gap is typically 0.6 to 1.1 eV too narrow, and can close.", "With spin–orbit coupling a gap in r²SCAN+rVV10 is usually too narrow, unless the bands are inverted, so it needn't be nearer the real one than the gap without."], "caution": "Some of these results are doubtful; see the notes after them.", "values": {"mean_surface_energy_J_per_m2": null, "ionisation_energy_eV": null, "electron_affinity_eV": null}, "structure": {"cell": {"a": 6.388, "c": 12.38}, "sites": [["Ag", "2a", 0, 0, 0], ["Ag", "2c", 0, 0.5, 0.25], ["Zn", "2b", 0, 0, 0.5], ["Sn", "2d", 0, 0.5, 0.75], ["Te", "8g", 0.241, 0.2419, 0.3806]], "relaxed_in": "r²SCAN+rVV10", "starting_structure": "a calculated one, made by putting other elements into a structure from the Materials Project or the Crystallography Open Database and relaxing it with the learned potential PET-OMat", "slab": {"atoms": 32, "thickness_A": 24.8, "surface_cell": {"a": 6.39, "b": 6.39, "gamma": 90.0}}}, "ground_state": {"method": "r²SCAN+rVV10", "program": "dft", "energy_above_hull_meV_per_atom": 18, "magnetic_order": "none"}, "notes_on_the_results": {"notes": ["As cut, the slab seems to have an electric field inside, from a polar cut or from charge that passes between its sides, and it wasn't relaxed. Another termination of this face needn't have one. Such a field tilts a slab's levels, and makes its energy depend on its thickness. So its figures are unreliable, and none is given as a value."], "on_the_method": {"known_error": "None applies, since it gives no value."}}, "run_times": {"this_property": ["The learned potential PET-OMat, first guess at the structure, which DFT may not use (8 atoms): 8 s on 4 vCPUs (Intel Xeon).", "The learned potential PET-OMat, screening and relaxations of candidate slabs, 4 runs (at most 128 atoms): from 38 s (1 face) to 6.0 min (14 faces) on 16 vCPUs, summing to 9.6 min.", "r²SCAN+rVV10 single point, 33 runs: from 25 s (24 atoms, 9 k-points, cell with vacuum) to 7.6 min (80 atoms, 24 k-points, cell with vacuum) on 16 vCPUs, summing to 69 min.", "r²SCAN+rVV10 single point, 5 runs (8 atoms): from 32 s (128 k-points) to 5.0 min (891 k-points) on 4 vCPUs, summing to 7.6 min.", "r²SCAN+rVV10 relaxation in a fixed cell (24 atoms, 9 k-points, cell with vacuum, 10 steps): 4.3 min on 4 vCPUs (Intel Xeon 6975P-C).", "r²SCAN+rVV10 relaxation in a fixed cell, 4 runs (cell with vacuum): from 60 s (24 atoms, 25 k-points, 5 steps) to 2.5 min (40 atoms, 25 k-points, 5 steps) on 16 vCPUs (AMD EPYC), summing to 7.5 min.", "HSE06 single point with band energies (8 atoms, 75 k-points, bands at 1 k-point): 34 s on 16 vCPUs (AMD EPYC).", "HSE06 single point, 2 runs: 99 s (8 atoms, 75 k-points) and 17 min (24 atoms, 9 k-points, cell with vacuum) on 16 vCPUs (AMD EPYC).", "HSE06 single point (48 atoms, 4 k-points, cell with vacuum): 53 min on 32 vCPUs (AMD EPYC).", "r²SCAN+rVV10 single point with band energies (8 atoms, 75 k-points, bands at 1 k-point): 11 s on 4 vCPUs (AMD EPYC).", "r²SCAN+rVV10 single point with band energies (64 atoms, 16 k-points, bands at 14 k-points, cell with vacuum): 2.5 min on 16 vCPUs (AMD EPYC).", "Together these used 58 vCPU-hours.", "These runs were for 8 cuts of its faces together."]}}